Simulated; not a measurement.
{"film": "amorphous InGaZnO₄ of low density (5.24 g/cm³)", "defect": "one H in an oxygen vacancy", "method": "Plane-wave PAW DFT in VASP 6.6.1, with the potentials In_d, Ga_d_GW, Zn, O and H, at 450 eV, in a periodic amorphous cell of about 72 metal atoms, made self-consistent at the one k-point (¼, ¼, ¼). Each run begins with a rough one in PBEsol, which in a charged cell gives a BRMIX warning, as it starts from neutral atoms. Every run is a single point at a structure that r²SCAN relaxed in our DFT code, in a cell that a learned potential had quenched. A defect's structure is a minimum from a search about one site. It needn't be the lowest there, nor its charge the stable one. The cell has one defect for about 100 O, and a uniform background cancels any charge. Its O are matched to the perfect film's by the least movement, which also names any vacant site, and a distance from the defect is from the nearest of that site and its H. r²SCAN and LAK are meta-GGAs, and HSE06 is a screened hybrid. A quadrupole coupling, as NMR sees it, is C_Q = eQV_zz/h, where V_zz is the largest principal value in size of the electric field gradient at the nucleus, with the atoms at rest and no spin. η is that tensor's asymmetry, from 0 to 1, and near 1 the sign of C_Q means little. Q is 2.85783 for ²H, −25.58 for ¹⁷O, 772 for ¹¹⁵In, 107 for ⁷¹Ga and 122 for ⁶⁷Zn, in mb (Pyykkö, Mol. Phys. 116, 1328, 2018), the last good to 8%. The cores are frozen, so their polarisation is left out. The atoms described are any H, any hydroxyl's O, the nearest metal to any H on metal and, where electrons are trapped, the nearby metal or pair of metals whose spheres gain most s electrons in r²SCAN. Beside an H, those must also match the metals that hold the electrons in our DFT code. If that leaves no O or no metal, the most changed one is added, which is that within 4 Å whose 1s level the defect moves most, up or down. In, Ga and Zn count as bonded to O within 2.65, 2.35 and 2.5 Å, and to H within 2.45, 2.2 and 2.25, and H to O within 1.3.", "film's_making": "The film is modelled by 8 cubic, periodic and stoichiometric cells of 168 atoms, with no surface and no hydrogen of their own. A learned potential cooled each from a melt, at 10 K/ps from 1,900 to 700 K, in a swollen box that it then released, which left it less dense, with wider voids. r²SCAN relaxed the cells to zero pressure, though a cube keeps a shear stress of about 1 GPa, and aged them: it put a vacancy (neutral, and +2) or a proton at each O, or a hydride beside each metal atom, relaxed, undid that and relaxed again, and kept any form that was over 0.04 eV lower with no O–O or metal–metal bond. A wider search can still find lower ones. A sputtered or ALD film isn't made so, and its structure may differ.", "known_errors": "Against PySCF's r²SCAN with all electrons in 11 small molecules, the gradients at In, Ga and Zn were on average 10 to 12% too small with the usual potentials, and 2 to 4% with semicore ones, which free the next s and p shells. With either they were about 4% too small at O, and 3% too large at H. In four cells of amorphous InGaZnO₄, semicore potentials raised In's by 10%, Ga's by 9% and Zn's by 4%. No value here is corrected for that. In five defects' cells with the usual potentials, a cutoff of 600 eV or four k-points moved an element's in r²SCAN by under 1% on average. No larger cell was tried, and no second code has repeated a film.", "lab_check": "Against seven measured couplings of Zn, Ga and O in crystalline oxides and hydroxides, r²SCAN's median miss was 20%, which misses our bar of 15%, LAK's 20% and HSE06's 18%. r²SCAN's were 20 to 26% too small at three Ga, 43% at the one Zn, and up to 17% too large at three O. With semicore potentials, which we tried afterwards, its median miss was 18%. We found none at In or H, or in a film.", "series": "Quadrupole couplings: single H atoms in oxygen vacancies in amorphous InGaZnO₄ of low density (5.24 g/cm³)", "cell": {"name": "cell 3, site 144", "atoms_with_no_defect": "In24 Ga24 Zn24 O96", "side_Å": 13.47, "film's_density_g/cm³": 5.24}, "charge": "−1", "hydrogen_is": "H on metal", "metals_about_the_vacant_site_in_the_perfect_film": "In2Zn2", "atoms_within_4_Å_of_the_defect_or_described_below,_by_their_numbers_in_this_cell,_xyz_in_Å": "the vacant site: 0.10 -0.13 1.73; H 167: 0.00 0.00 0.00; In 19: 1.41 -0.64 1.08; Zn 54: -1.52 0.67 -0.01; In 20: 0.53 -0.85 3.69; Zn 59: 0.88 2.36 1.90; O 162: 2.42 1.23 1.43; O 74: -0.95 2.17 -1.58; O 119: -2.63 0.68 1.69; O 96: 0.34 1.91 3.82; O 85: -2.63 -0.07 -1.39; O 103: 2.72 -1.39 -0.32; O 131: -1.06 2.95 1.40; O 114: -1.17 -1.47 4.69; Ga 26: -2.15 -1.58 -2.32; O 80: 2.32 2.13 -1.70; O 128: -2.82 -2.21 1.99; O 125: -0.62 -1.57 -3.27; Ga 27: 2.38 -2.01 -2.06; O 88: -1.93 -2.97 -1.20; O 147: 1.78 -2.43 4.23; O 120: 2.00 -0.63 -3.19; Zn 51: -2.43 1.44 -2.64; O 164: 1.96 0.04 5.18; Ga 41: -3.76 -0.66 2.30", "about_this_form": ["Its H is bonded as at charge +1, and metals nearby trap the two further electrons. Except in Ga-rich films with no In, such forms nearly always lie over their site's form at +1 in HSE06, even with the Fermi level at the conduction edge."], "nuclei": [{"nucleus": "²H of atom 167", "is": "an H on metal", "neighbours_(and_how_many_O_each_metal_has)": "Zn at 1.67 Å (3 O), In at 1.89 Å (2 O); nearest O at 2.85 and 2.98 Å", "C_Q_MHz": {"r²SCAN": 0.076, "LAK": 0.078, "HSE06": 0.079}, "η": {"r²SCAN": 0.11, "LAK": 0.11, "HSE06": 0.11}}, {"nucleus": "¹⁷O of atom 147", "is": "the most changed O within 4 Å", "neighbours_(and_how_many_O_each_metal_has)": "Ga at 1.85 Å (4 O), Ga at 1.90 Å (5 O), In at 2.09 Å (3 O)", "from_the_defect_Å": 3.79, "in_the_perfect_film": "Ga at 2.02 Å (5 O), Ga at 2.08 Å (4 O), In at 2.14 Å (4 O), In at 2.24 Å (5 O)", "moved_from_there_Å": 1.1, "in_the_perfect_film_in_r²SCAN": {"C_Q_MHz": -3.12, "η": 0.52}, "C_Q_MHz": {"r²SCAN": 4.0, "LAK": 3.75, "HSE06": 4.24}, "η": {"r²SCAN": 0.36, "LAK": 0.32, "HSE06": 0.38}}, {"nucleus": "⁶⁷Zn of atom 54", "is": "the nearest metal to an H on metal", "neighbours": "O at 1.92, 2.03 and 2.24 Å; H at 1.67 Å; nearest metal Zn at 2.88 Å", "from_the_defect_Å": 1.67, "in_the_perfect_film": "O at 1.87, 1.95 and 1.96 Å; nearest metal Ga at 3.10 Å", "moved_from_there_Å": 0.91, "in_the_perfect_film_in_r²SCAN": {"C_Q_MHz": 46.3, "η": 0.45}, "C_Q_MHz": {"r²SCAN": 24.2, "LAK": 24.7, "HSE06": 24.7}, "η": {"r²SCAN": 0.36, "LAK": 0.35, "HSE06": 0.38}}, {"nucleus": "¹¹⁵In of atom 19", "is": "a metal with a share of the trapped electrons", "neighbours": "O at 2.06 and 2.15 Å; H at 1.89 Å; nearest metal In at 2.76 Å", "from_the_defect_Å": 1.55, "in_the_perfect_film": "O at 1.99, 2.11, 2.12 and 2.14 Å; nearest metal In at 3.11 Å", "moved_from_there_Å": 0.73, "s_electrons_gained_in_r²SCAN": 0.13, "in_the_perfect_film_in_r²SCAN": {"C_Q_MHz": -297, "η": 0.89}, "C_Q_MHz": {"r²SCAN": -305, "LAK": -309, "HSE06": -327}, "η": {"r²SCAN": 0.27, "LAK": 0.27, "HSE06": 0.26}}, {"nucleus": "¹¹⁵In of atom 20", "is": "a metal with a share of the trapped electrons", "neighbours": "O at 2.06, 2.09 and 2.25 Å; nearest metal In at 2.76 Å", "from_the_defect_Å": 2.13, "in_the_perfect_film": "O at 2.02, 2.18, 2.20, 2.21 and 2.24 Å; nearest metal Ga at 3.07 Å", "moved_from_there_Å": 0.55, "s_electrons_gained_in_r²SCAN": 0.13, "in_the_perfect_film_in_r²SCAN": {"C_Q_MHz": -194, "η": 0.43}, "C_Q_MHz": {"r²SCAN": -282, "LAK": -289, "HSE06": -303}, "η": {"r²SCAN": 0.99, "LAK": 0.96, "HSE06": 0.96}}], "other_atoms_within_4_Å": {"columns": "the atom (and its neighbours), its distance from the defect in Å, C_Q in MHz in the perfect film in r²SCAN, the same here in r²SCAN, LAK and HSE06, and η here in r²SCAN", "rows": ["Zn 59 (4 O, was 5 O) 2.61 23.7 19.1 19.5 19.6 0.87", "O 162 (In3Zn) 2.71 1.14 -2.45 -2.35 -2.51 0.63", "O 74 (In2Zn2, was In2Zn) 2.85 3.91 2.39 2.23 2.49 0.39", "O 119 (Ga2Zn) 2.85 3.85 5.01 4.65 5.23 0.46", "O 96 (InGaZn, was In2GaZn) 2.93 2.89 3.50 3.28 3.66 0.44", "O 85 (GaZn2) 2.98 5.04 3.08 2.85 3.19 0.81", "O 103 (InGaZn) 3.07 5.81 5.29 4.84 5.55 0.46", "O 131 (InGa2Zn) 3.30 1.03 1.30 1.24 1.33 0.53", "O 114 (InZn3) 3.49 4.03 2.98 2.77 3.08 0.75", "Ga 26 (4 O) 3.53 15.0 17.0 17.1 17.7 0.31", "O 80 (In3) 3.57 -4.96 4.86 4.35 5.16 0.88", "O 128 (GaZn2) 3.60 4.42 5.00 4.66 5.17 0.14", "O 125 (In2Ga) 3.68 4.33 4.53 4.13 4.78 0.61", "Ga 27 (4 O) 3.73 15.6 14.1 14.1 14.7 0.31", "O 88 (Ga2Zn) 3.74 3.62 3.88 3.60 4.03 0.42", "O 120 (In2Ga) 3.82 4.59 4.72 4.24 4.99 0.83", "Zn 51 (4 O) 3.86 13.3 -8.4 -8.6 -8.8 0.22", "O 164 (InGa2Zn) 3.92 2.23 2.73 2.49 2.93 0.76", "Ga 41 (4 O) 3.94 10.3 11.5 11.4 11.7 0.05"]}, "run_times": ["r²SCAN ground state, with core levels and field gradients, in VASP, 2 runs (168 atoms): 925 to 956 s each on 16 vCPUs (AMD EPYC, Intel Xeon).", "LAK ground state, with core levels and field gradients, in VASP (168 atoms): 750 s on 16 vCPUs (Intel Xeon).", "HSE06 ground state, with core levels and field gradients, in VASP (168 atoms): 3,724 s on 16 vCPUs (AMD EPYC)."]}